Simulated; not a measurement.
{"formula": "MoRhPt4", "space_group": "C2/m", "property": "relaxed structure and formation energy", "method": {"name": "r²SCAN", "program": "dft", "known_error": "On alloys and other crystals with few anions or none in our tests, it missed measured formation enthalpies by 0.05 eV per atom and volumes by 1.5% on average. Its competing phases and elements may have used any of our builds. Put on one zero, their energies agreed within 0.13 meV per atom in nine of ten, but about one magnetic run in fifty ended in another state."}, "notes": ["A learned potential took the relaxation's first steps, and DFT finished it. No distortion of lower symmetry was looked for, except any that an order of spins or orbitals brings, so the crystal may be unstable against one.", "The values with spin–orbit coupling rest on a further run, with no atom moved. All the others leave it out.", "The hull is built from a list of measured and predicted phases of these elements, in the same method. Most of those were relaxed by a learned potential and then loosely by DFT, which in a few left the potential's cell as it was.", "In our tests the cohesive energies of 22 transition metals missed by 0.4 eV per atom on average, and a compound carries its elements' errors in proportion.", "The states at the Fermi level are averaged over about 0.1 eV.", "A label such as Pt1 counts that element's sites, in the structure's order.", "The formation energy is relative to bcc Mo, fcc Rh and fcc Pt.", "Our list of phases has no other structure of this formula, so none was compared."], "values": {"formation_energy_eV_per_atom": -0.219, "energy_above_hull_meV_per_atom": 43, "cohesive_energy_eV_per_atom": 5.85, "band_gap_eV": 0.0, "states_at_fermi_level_per_eV_per_atom": 1.2, "unenhanced_sommerfeld_coefficient_mJ_per_K2_per_mol_of_atoms": 2.84, "density_g_per_cm3": 18.14, "volume_Å3_per_atom": 14.94, "magnetic_order": "none", "formation_energy_with_spin_orbit_eV_per_atom": -0.213, "band_gap_with_spin_orbit_eV": 0.0, "states_at_fermi_level_with_spin_orbit_per_eV_per_atom": 1.12, "dimensions_of_bonding": 3, "is_polar": false, "nearest_neighbours_Å": {"Pt–Pt": 2.7, "Mo–Rh": 2.75, "Rh–Pt": 2.75}, "neighbours": {"Mo": "2 Rh at 2.75 Å and 10 Pt (4 at 2.75, 4 at 2.76 and 2 at 2.79 Å) [cuboctahedron]", "Rh": "10 Pt (4 at 2.75, 4 at 2.76 and 2 at 2.81 Å) and 2 Mo at 2.75 Å [cuboctahedron]", "Pt1": "7 Pt at 2.73 to 2.79 Å, 3 Mo (2 at 2.76 and 1 at 2.79 Å) and 2 Rh at 2.76 Å [cuboctahedron]", "Pt2": "7 Pt at 2.70 to 2.80 Å, 3 Rh (2 at 2.75 and 1 at 2.81 Å) and 2 Mo at 2.75 Å [cuboctahedron]"}, "lowest_mixture_of_other_formulas": [{"formula": "MoRh2Pt6", "space_group": "P4_2/mnm", "share_of_atoms": 0.75, "formation_energy_eV_per_atom": -0.221, "structure_is_by_analogy": true}, {"formula": "MoPt2", "space_group": "Immm", "share_of_atoms": 0.25, "formation_energy_eV_per_atom": -0.387, "structure_is_from": "the Materials Project"}], "energy_above_that_mixture_meV_per_atom": 43}, "structure": {"cell": {"a": 4.786, "b": 8.315, "c": 4.792, "beta": 109.93}, "sites": [["Mo", "2a", 0, 0, 0], ["Rh", "2d", 0, 0.5, 0.5], ["Pt", "4g", 0, 0.3356, 0], ["Pt", "4h", 0, 0.1626, 0.5]], "relaxed_in": "r²SCAN", "before_relaxation": {"source": "a calculated one from the Alexandria database", "space_group": "C2/m", "cell": {"a": 4.825, "b": 8.37, "c": 4.832, "beta": 109.88}, "sites": [["Mo", "2a", 0, 0, 0], ["Rh", "2d", 0, 0.5, 0.5], ["Pt", "4g", 0, 0.3352, 0], ["Pt", "4h", 0, 0.1626, 0.5]]}}, "notes_on_the_results": {"notes": ["No lower state came from starting with parallel or opposed spins."]}, "run_times": {"relaxation_and_ground_state": ["The learned potential PET-MAD, first guess at the structure, which DFT may not use (6 atoms): 18 s on 4 vCPUs (AMD EPYC).", "r²SCAN single point, 14 runs (6 atoms): from 12 s (8×8×8 k-mesh, light settings) to 34 s (8×8×8 k-mesh, spin-polarised, light settings) on 4 vCPUs (AMD EPYC), summing to 5.9 min.", "r²SCAN single point, 5 runs (12 atoms, 256 k-points, spin-polarised, light settings): 16 to 30 s each on 16 vCPUs (AMD EPYC), summing to 1.7 min.", "r²SCAN relaxation, 2 runs (6 atoms): 10 s (8×8×8 k-mesh, 5 steps) and 11 s (972 k-points, 4 steps) on 16 vCPUs (AMD EPYC).", "r²SCAN single point with band energies (6 atoms, 8×8×8 k-mesh, bands at 654 k-points): 11 s on 16 vCPUs (AMD EPYC).", "r²SCAN single point with density of states (6 atoms, 6×6×6 k-mesh, 12×12×12 k-mesh for the density of states): 10 s on 16 vCPUs (AMD EPYC).", "r²SCAN+SOC single point with density of states (6 atoms, 6×6×6 k-mesh, 12×12×12 k-mesh for the density of states): 30 s on 16 vCPUs (AMD EPYC).", "Together these used 71 vCPU-minutes."]}}